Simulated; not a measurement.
{"formula": "Hf(SeO3)2", "space_group": "P2_1/c", "property": "lattice thermal conductivity", "of": {"temperature_K": 300}, "method": {"name": "the phonons' Boltzmann equation with three-phonon, four-phonon and isotope scattering, and wave-like tunnelling between branches, on forces from r²SCAN", "program": "The DFT code, phono3py 4.13 and FourPhonon 1.3, with our own scripts for the force constants", "known_error": "In our test of r²SCAN near 300 K on 7 crystals with such strongly damped phonons, it was typically a factor of 1.4 from the measured value, and mostly too low."}, "notes": ["The crystal is taken as perfectly ordered, and any mixing of its elements on one kind of site, as in a solid solution, would usually lower the conductivity, and greatly if their masses differ widely.", "The conductivity is a mean over directions, for the perfect lattice as it is at 0 K, whether or not that survives to this temperature.", "The force constants were fitted to the forces in 78 randomly displaced supercells, with Born charges found by perturbation theory with r²SCAN.", "The strongest bonds set the cubic forces' share, which says little of a loosely held atom.", "The carriers' medians are weighted by the heat that each mode carries, and that of the free path needn't be the product of the other two. These medians follow whichever modes still carry the heat, so more scattering can raise them.", "Branches are counted from the lowest at each wavevector.", "The phonons' mesh has 385 wavevectors, and a listed mode's share of the heat is that of all its equivalent wavevectors together. The modes nearest Γ also stand for the longer waves that the mesh misses, so their shares, and those of the lowest frequencies, depend on the mesh. The four-phonon rates are sampled at random, so the lifetime and share of a mode that is scattered mostly that way can be far off.", "Tunnelling between branches is in the conductivity, and is left out of the shares of the heat and of the medians.", "An element's sites are numbered in the order in which the structure lists them.", "Wavevectors q are in the reciprocal axes of the conventional cell.", "The values leave out spin–orbit coupling.", "The remaining notes are on the crystal's structure and ground state.", "The gap in r²SCAN is typically 20 to 30% too narrow, by our tests."], "caution": "Some of these results are doubtful; see the notes after them.", "values": {"conductivity_W_per_m_K": 1.2, "conductivity_by_axis_W_per_m_K": {"a": 1.5, "b": 1.1, "c": 0.85}, "principal_conductivities_W_per_m_K": [0.84, 1.1, 1.6], "isotopically_pure_conductivity_W_per_m_K": 1.2, "conductivity_in_100_nm_grains_W_per_m_K": 1.1, "conductivity_by_axis_within_one_100_nm_grain_W_per_m_K": {"a": 1.4, "b": 1.1, "c": 0.79}, "frequency_below_which_heat_is_carried_in_100_nm_grains_cm-1": {"50%": 51, "90%": 195}, "percent_of_heat_by_the_lowest_three_branches_in_100_nm_grains": 48, "lattice_thermal_diffusivity_mm2_per_s": 0.59, "isochoric_heat_capacity_MJ_per_m3_K": 2.0, "heat_carriers": {"median_free_path_nm": 4.0, "median_speed_km_per_s": 1.8, "median_lifetime_ps": 2.4, "percent_of_heat_capacity_that_carries_half_the_heat": 2.7}, "frequency_below_which_heat_is_carried_cm-1": {"50%": 45, "90%": 184}, "percent_of_heat_by_frequency_cm-1": {"0 to 50": 54, "50 to 100": 21, "100 to 150": 9, "150 to 200": 7, "200 to 250": 0, "250 to 300": 2, "300 to 350": 1, "350 to 400": 2, "over 400": 3}, "percent_of_heat_by_branch": {"1": 20, "2": 17, "3": 15, "4": 7, "5": 3, "6": 4, "7 to 54": 33}, "modes_that_carry_the_most_heat": [{"branch": 2, "at": "q = (1/11, 0, −1/7)", "equivalent_wavevectors": 2, "frequency_cm-1": 17, "speed_km_per_s": 2.5, "lifetime_ps": 33, "percent_of_heat": 3.2}, {"branch": 3, "at": "q = (0, 1/5, 0)", "equivalent_wavevectors": 2, "frequency_cm-1": 28, "speed_km_per_s": 3.4, "lifetime_ps": 11, "percent_of_heat": 2.5}, {"branch": 3, "at": "q = (1/11, 0, −1/7)", "equivalent_wavevectors": 2, "frequency_cm-1": 22, "speed_km_per_s": 2.9, "lifetime_ps": 19, "percent_of_heat": 2.5}, {"branch": 2, "at": "q = (1/11, 0, 0)", "equivalent_wavevectors": 2, "frequency_cm-1": 21, "speed_km_per_s": 3.0, "lifetime_ps": 13, "percent_of_heat": 1.7}, {"branch": 1, "at": "q = (1/11, 0, 0)", "equivalent_wavevectors": 2, "frequency_cm-1": 12, "speed_km_per_s": 1.9, "lifetime_ps": 32, "percent_of_heat": 1.6}, {"branch": 1, "at": "q = (0, 1/5, 1/7)", "equivalent_wavevectors": 4, "frequency_cm-1": 17, "speed_km_per_s": 2.4, "lifetime_ps": 8.7, "percent_of_heat": 1.5}, {"branch": 1, "at": "q = (1/11, 1/5, −2/7)", "equivalent_wavevectors": 4, "frequency_cm-1": 25, "speed_km_per_s": 2.7, "lifetime_ps": 8.1, "percent_of_heat": 1.3}, {"branch": 2, "at": "q = (1/11, 1/5, −1/7)", "equivalent_wavevectors": 4, "frequency_cm-1": 31, "speed_km_per_s": 2.9, "lifetime_ps": 5.5, "percent_of_heat": 1.3}], "heat_capacity_weighted_anharmonic_linewidth_percent_of_frequency": 4.5, "cubic_forces_at_classical_thermal_displacements_percent_of_harmonic": 15, "four_phonon_percent_of_heat_carrying_phonons_scattering": 40, "tunnelling_percent_of_conductivity": 28}, "structure": {"cell": {"a": 4.967, "b": 8.664, "c": 7.013, "beta": 110.53}, "sites": [["Hf", "2a", 0, 0, 0], ["Se", "4e", 0.351, 0.1337, 0.6651], ["O", "4e", 0.106, 0.0431, 0.7436], ["O", "4e", 0.241, 0.1802, 0.16], ["O", "4e", 0.3576, 0.6428, 0.6167]], "relaxed_in": "r²SCAN", "starting_structure": "a guess, made by putting other elements into another crystal's structure, and relaxing or resizing it with learned potentials"}, "ground_state": {"method": "r²SCAN", "program": "dft", "energy_above_hull_meV_per_atom": 0, "magnetic_order": "none"}, "notes_on_the_results": {"notes": ["The direction of the lowest principal value lies 6° from c.", "The conductivity would be 64% higher without four-phonon scattering, and unchanged in the relaxation-time approximation.", "Our own correction for the longest sound waves, which phono3py's mesh samples poorly, gives 7% of the conductivity.", "The grains' walls are taken to scatter every phonon. The conductivity in grains includes 0.33 W/(m K) of tunnelling, which was calculated again with the walls' scattering added to the modes' widths. The values by axis within one grain include tunnelling.", "Tunnelling isn't calculated again for the mean values without four-phonon scattering and with one isotope of each element, but is held at 0.33 W/(m K).", "By the fitted force constants, the lowest optical mode at Γ is 25 cm⁻¹, with 48% of its kinetic energy on Hf, 33% on O (16% on O1) and 19% on Se; and the lowest mode of the waves that double the cell, at q = (0, 1/2, 0), is 21 cm⁻¹, with 44% of its kinetic energy on Hf, 28% on Se and 28% on O (11% on O1). Under 40 cm⁻¹ the fit can be off by tens of cm⁻¹, and can hide a weak instability. A mode can be low because its atoms are heavy, so these shares needn't show which atom is held most loosely.", "At 300 K its phonons are strongly damped. Heat then also shifts their frequencies, which is left out, and can change the value by a third or more.", "A separate calculation of its harmonic spectrum, by frozen waves, found no imaginary mode at its own wavevectors."]}, "run_times": {"this_property": ["Drawing of randomly displaced supercells: 2 s on 4 vCPUs (AMD EPYC).", "r²SCAN single point, 74 runs: from 8 s (90 atoms, 2 k-points) to 22 s (90 atoms, 6 k-points) on 16 vCPUs (AMD EPYC), summing to 16 min.", "r²SCAN single point, 8 runs: from 19 s (54 atoms, 4 k-points) to 24 s (72 atoms, 3 k-points) on 4 vCPUs (AMD EPYC), summing to 2.9 min.", "r²SCAN DFPT permittivity and Born charges with their ground state (18 atoms, 40 k-points, further k-points of its own for the field's response): 16 s on 16 vCPUs (AMD EPYC).", "phono3py and FourPhonon, phonon Boltzmann transport with three-phonon scattering and randomly sampled four-phonon processes, after a fit of force constants to given forces (18 atoms, 385 three-phonon q-points): 6.0 min on 16 vCPUs (Intel Xeon).", "Together these used 6.1 vCPU-hours."]}}